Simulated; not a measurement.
{"formula": "LiYbS2", "space_group": "R-3m", "property": "Bader charges", "method": {"name": "r²SCAN, with Bader's analysis of the density", "program": "our DFT code", "known_error": "In our tests on over 100 crystals, our DFT code's and VASP's mean charges of an element differed by 0.01 e in the median, and by about 0.3 e at most, in perchlorates, where our DFT code's match a calculation with all the electrons."}, "notes": ["A Bader charge is not an oxidation state: in a salt it's usually smaller, and in an alloy it also counts how the atoms share the space.", "Our own script averages the atoms' charges, and gives any maximum of the density on a bond between two like atoms of a non-metal or metalloid to those atoms.", "Electrons between the atoms, as in an electride, count as an atom's unless the density has a maximum there.", "The values leave out spin–orbit coupling.", "The remaining notes are on the crystal's structure and ground state.", "r²SCAN binds trivalent Yb too weakly, by about 0.6 eV for each Yb atom beyond its usual error, and divalent YbCl₂ by 0.4, in our tests against measurement. It also puts Yb's filled 4f levels too high, which narrows the gap of a compound of divalent Yb or closes it.", "r²SCAN can give a metal moments that are too large, or that the real one lacks, and can choose the wrong order."], "caution": "The crystal's structure or ground state is in some doubt; see the notes after the results.", "values": {"mean_charges_e": {"Li": 0.91, "Yb": 1.85, "S": -1.38}, "mean_basin_volumes_Å3": {"Li": 3.9, "Yb": 14.0, "S": 30.4}}, "structure": {"cell": {"a": 3.878, "c": 18.126}, "sites": [["Li", "3a", 0, 0, 0], ["Yb", "3b", 0, 0, 0.5], ["S", "6c", 0, 0, 0.2491]], "relaxed_in": "r²SCAN", "starting_structure": "a calculated one from the Materials Project"}, "ground_state": {"method": "r²SCAN", "program": "our DFT code", "energy_above_hull_meV_per_atom": 36, "magnetic_order": "antiferromagnetic"}, "notes_on_the_results": {"notes": ["The remaining notes are on the crystal's structure and ground state.", "With an open 4f shell on Yb, the crystal may really have a gap: in our tests r²SCAN left none in NaYbS₂, to which HSE06 gave 2.2 eV."]}, "run_times": {"this_property": ["Our DFT code, r²SCAN single point with Bader charges (8 atoms, 1,568 k-points, spin-polarised): 63 s on 16 vCPUs (AMD EPYC)."]}}